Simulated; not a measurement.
{"material": "amorphous Sc₀.₇Tm₀.₃O₁.₅ on 4H-SiC", "family": "amorphous insulators on GaN and silicon carbide", "design": {"channel": "4H-SiC", "host": "Sc", "guest": "Tm", "share": 0.3, "nitrogen": 0}, "what": "one periodic stack of partly crystallised Sc₀.₇Tm₀.₃O₁.₅ and 4H-SiC(0001), with two interfaces", "formula": "Sc28Tm12C120H24O72Si120", "method": "Quenched from the melt with the learned potential PET-MAD, and partly relaxed in r²SCAN (our DFT code) with the channel's inner planes held. The barriers use this stack's line-up, HSE06 edges for the channel, and dielectric-dependent PBE0 edges for the vibrating glass. The channel is two mirrored halves, whose backs are capped with hydrogen and face each other across a gap.", "check_against_measurements": {"summary": "Barriers for holes were compared with 18 photoemission values from three groups, mostly of simple oxides on GaN. A change of insulator within one group's values was 0.63 eV off, against 1.03 eV for predicting no change, but among the metal oxides alone it was hardly better than predicting no change. Barriers for electrons failed the same check (1.6 eV off, no better than no change), and oxynitrides, the interface's own dipole and the other properties are unchecked.", "properties": {"barrier for holes": {"bar": "missed, with an error in a change of 0.63 eV, where 0.5 was allowed and predicting no change gives 1.03", "least_change_taken_as_resolved": "0.65 eV"}}, "failed": {"barrier for electrons": "an error in a change of 1.63 eV, against a bar of 0.50 and 1.60 for predicting no change"}}, "known_limit": "Against 12 measured cases on GaN and SiC, ten of this method's conduction edges were within about 0.8 eV, as often high as low. MgO's was about 3 eV too low, and that of an oxide of Al and Ti 1.5 eV too high. So a change in the barrier for electrons between insulators was no better than predicting none. Where our DFT code holds a lanthanide's 4f shell in the core, it uses pslibrary's PAW files with an added f projector. That projector was set by agreement with VASP, so a repeat in VASP isn't wholly independent.", "caveats": ["The learned potential treated Tm as Lu. DFT has Tm with its 4f shell in the core, so the edges leave out any 4f levels.", "By our own rule, a cell is partly crystallised if its cations' strongest Bragg peak is over half a perfect crystal's. Glassy ones have 0.15 to 0.4 of it, and some lie between.", "The hybrid's gaps of these glasses can miss those of real films by about 2 eV either way. Silica's is 9.9 eV against a measured 8.9 (Afanas'ev and Stesmans, 2000), and MgO's barriers on GaN are 2.3 eV for holes and 0.1 for electrons, against a measured 1.2 and 2.8 (Supardan and colleagues, 2019)."], "quench_ps": 14.1, "partly_crystallised": true, "strongest_bragg_peak_of_the_cations": 0.779, "barriers_ev": {"electrons": 0.459, "holes": 2.3}, "r2scan_gap_at_one_k_point_ev": 3.006, "largest_force_left_ev_angstrom": 0.058, "structure_from_learned_potential": {"lattice_angstrom": [[9.228, 5.328, 0.0], [-9.228, 5.328, 0.0], [0.0, 0.0, 43.79]], "sites_fractional": [["Si", 0.9969, 0.4984, 0.6263], ["Si", 0.1676, 0.836, 0.6263], ["Si", 0.9964, 0.9999, 0.6258], ["Si", 0.165, 0.3359, 0.6258], ["Si", 0.3323, 0.6664, 0.6258], ["Si", 0.3324, 0.1645, 0.6257], ["Si", 0.4958, 0.4975, 0.6259], ["Si", 0.6654, 0.8355, 0.6266], ["Si", 0.4972, 0.9969, 0.6271], ["Si", 0.6656, 0.335, 0.6267], ["Si", 0.8318, 0.6666, 0.6251], ["Si", 0.832, 0.1677, 0.6257], ["C", 0.1646, 0.6666, 0.6125], ["C", 0.3335, 0.9995, 0.6114], ["C", 0.1654, 0.1672, 0.6123], ["C", 0.3321, 0.5004, 0.6112], ["C", 0.4987, 0.8329, 0.6117], ["C", 0.4987, 0.3326, 0.6116], ["C", 0.664, 0.6668, 0.6123], ["C", 0.8312, 0.0006, 0.6114], ["C", 0.6637, 0.1663, 0.6126], ["C", 0.8321, 0.4998, 0.6115], ["C", 0.9997, 0.8341, 0.6117], ["C", 0.9983, 0.3336, 0.6113], ["Si", 0.1661, 0.6666, 0.5687], ["Si", 0.3335, 0.9998, 0.5684], ["Si", 0.1663, 0.1668, 0.5686], ["Si", 0.3332, 0.5001, 0.5683], ["Si", 0.4998, 0.8334, 0.5685], ["Si", 0.4999, 0.3331, 0.5685], ["Si", 0.6659, 0.6668, 0.5687], ["Si", 0.8328, 0.0, 0.5684], ["Si", 0.6657, 0.1665, 0.5689], ["Si", 0.8331, 0.4997, 0.5684], ["Si", 0.0001, 0.8335, 0.5685], ["Si", 0.9997, 0.3334, 0.5683], ["C", 0.1667, 0.5, 0.5541], ["C", 0.3333, 0.8333, 0.5541], ["C", 0.1667, 1.0, 0.5541], ["C", 0.3333, 0.3333, 0.5541], ["C", 0.5, 0.6667, 0.5541], ["C", 0.5, 0.1667, 0.5541], ["C", 0.6667, 0.5, 0.5541], ["C", 0.8333, 0.8333, 0.5541], ["C", 0.6667, 1.0, 0.5541], ["C", 0.8333, 0.3333, 0.5541], ["C", 0.0, 0.6667, 0.5541], ["C", 0.0, 0.1667, 0.5541], ["Si", 0.1667, 0.5, 0.5108], ["Si", 0.3333, 0.8333, 0.5108], ["Si", 0.1667, 1.0, 0.5108], ["Si", 0.3333, 0.3333, 0.5108], ["Si", 0.5, 0.6667, 0.5108], ["Si", 0.5, 0.1667, 0.5108], ["Si", 0.6667, 0.5, 0.5108], ["Si", 0.8333, 0.8333, 0.5108], ["Si", 0.6667, 1.0, 0.5108], ["Si", 0.8333, 0.3333, 0.5108], ["Si", 0.0, 0.6667, 0.5108], ["Si", 0.0, 0.1667, 0.5108], ["C", 0.1667, 0.6667, 0.4964], ["C", 0.3333, 0.0, 0.4964], ["C", 0.1667, 0.1667, 0.4964], ["C", 0.3333, 0.5, 0.4964], ["C", 0.5, 0.8333, 0.4964], ["C", 0.5, 0.3333, 0.4964], ["C", 0.6667, 0.6667, 0.4964], ["C", 0.8333, 0.0, 0.4964], ["C", 0.6667, 0.1667, 0.4964], ["C", 0.8333, 0.5, 0.4964], ["C", 0.0, 0.8333, 0.4964], ["C", 0.0, 0.3333, 0.4964], ["Si", 0.1667, 0.6667, 0.4533], ["Si", 0.3333, 0.0, 0.4533], ["Si", 0.1667, 0.1667, 0.4533], ["Si", 0.3333, 0.5, 0.4533], ["Si", 0.5, 0.8333, 0.4533], ["Si", 0.5, 0.3333, 0.4533], ["Si", 0.6667, 0.6667, 0.4533], ["Si", 0.8333, 0.0, 0.4533], ["Si", 0.6667, 0.1667, 0.4533], ["Si", 0.8333, 0.5, 0.4533], ["Si", 0.0, 0.8333, 0.4533], ["Si", 0.0, 0.3333, 0.4533], ["C", 1.0, 0.5, 0.4391], ["C", 0.1667, 0.8333, 0.4391], ["C", 0.0, 0.0, 0.4391], ["C", 0.1667, 0.3333, 0.4391], ["C", 0.3333, 0.6667, 0.4391], ["C", 0.3333, 0.1667, 0.4391], ["C", 0.5, 0.5, 0.4391], ["C", 0.6667, 0.8333, 0.4391], ["C", 0.5, 1.0, 0.4391], ["C", 0.6667, 0.3333, 0.4391], ["C", 0.8333, 0.6667, 0.4391], ["C", 0.8333, 0.1667, 0.4391], ["Si", 1.0, 0.5, 0.3958], ["Si", 0.1667, 0.8333, 0.3958], ["Si", 0.0, 0.0, 0.3958], ["Si", 0.1667, 0.3333, 0.3958], ["Si", 0.3333, 0.6667, 0.3958], ["Si", 0.3333, 0.1667, 0.3958], ["Si", 0.5, 0.5, 0.3958], ["Si", 0.6667, 0.8333, 0.3958], ["Si", 0.5, 1.0, 0.3958], ["Si", 0.6667, 0.3333, 0.3958], ["Si", 0.8333, 0.6667, 0.3958], ["Si", 0.8333, 0.1667, 0.3958], ["C", 0.1667, 0.6667, 0.3814], ["C", 0.3333, 0.0, 0.3814], ["C", 0.1667, 0.1667, 0.3814], ["C", 0.3333, 0.5, 0.3814], ["C", 0.5, 0.8333, 0.3814], ["C", 0.5, 0.3333, 0.3814], ["C", 0.6667, 0.6667, 0.3814], ["C", 0.8333, 0.0, 0.3814], ["C", 0.6667, 0.1667, 0.3814], ["C", 0.8333, 0.5, 0.3814], ["C", 0.0, 0.8333, 0.3814], ["C", 0.0, 0.3333, 0.3814], ["H", 0.1667, 0.6667, 0.357], ["H", 0.3333, 0.0, 0.357], ["H", 0.1667, 0.1667, 0.357], ["H", 0.3333, 0.5, 0.357], ["H", 0.5, 0.8333, 0.357], ["H", 0.5, 0.3333, 0.357], ["H", 0.6667, 0.6667, 0.357], ["H", 0.8333, 0.0, 0.357], ["H", 0.6667, 0.1667, 0.357], ["H", 0.8333, 0.5, 0.357], ["H", 0.0, 0.8333, 0.357], ["H", 0.0, 0.3333, 0.357], ["Si", 0.9986, 0.5005, 0.9993], ["Si", 0.1712, 0.8385, 0.0002], ["Si", 0.0006, 0.0022, 0.9991], ["Si", 0.1679, 0.3399, 0.9988], ["Si", 0.339, 0.673, 0.0005], ["Si", 0.336, 0.1703, 0.0002], ["Si", 0.5035, 0.5068, 0.9992], ["Si", 0.6716, 0.8396, 0.0007], ["Si", 0.5034, 0.0044, 0.9998], ["Si", 0.6703, 0.3369, 0.9991], ["Si", 0.8344, 0.6683, 0.0002], ["Si", 0.8356, 0.1689, 1.0], ["C", 0.168, 0.6687, 0.0133], ["C", 0.336, 0.0038, 0.0147], ["C", 0.1676, 0.1705, 0.0132], ["C", 0.3363, 0.5041, 0.014], ["C", 0.504, 0.8382, 0.0147], ["C", 0.5032, 0.3385, 0.0133], ["C", 0.669, 0.6706, 0.0143], ["C", 0.8368, 0.0039, 0.0147], ["C", 0.6695, 0.1706, 0.014], ["C", 0.8347, 0.5024, 0.0144], ["C", 0.0023, 0.836, 0.0138], ["C", 0.0011, 0.3363, 0.0142], ["Si", 0.1666, 0.6668, 0.0572], ["Si", 0.3337, 0.0006, 0.0576], ["Si", 0.1665, 0.1673, 0.0569], ["Si", 0.3339, 0.5005, 0.0573], ["Si", 0.5007, 0.8342, 0.0576], ["Si", 0.5007, 0.3344, 0.057], ["Si", 0.6668, 0.6671, 0.0575], ["Si", 0.8341, 0.0008, 0.0576], ["Si", 0.6672, 0.1675, 0.0572], ["Si", 0.8335, 0.5001, 0.0574], ["Si", 0.0004, 0.8339, 0.0572], ["Si", 0.0001, 0.3338, 0.0573], ["C", 0.1667, 0.5, 0.0717], ["C", 0.3333, 0.8333, 0.0717], ["C", 0.1667, 1.0, 0.0717], ["C", 0.3333, 0.3333, 0.0717], ["C", 0.5, 0.6667, 0.0717], ["C", 0.5, 0.1667, 0.0717], ["C", 0.6667, 0.5, 0.0717], ["C", 0.8333, 0.8333, 0.0717], ["C", 0.6667, 1.0, 0.0717], ["C", 0.8333, 0.3333, 0.0717], ["C", 0.0, 0.6667, 0.0717], ["C", 0.0, 0.1667, 0.0717], ["Si", 0.1667, 0.5, 0.115], ["Si", 0.3333, 0.8333, 0.115], ["Si", 0.1667, 1.0, 0.115], ["Si", 0.3333, 0.3333, 0.115], ["Si", 0.5, 0.6667, 0.115], ["Si", 0.5, 0.1667, 0.115], ["Si", 0.6667, 0.5, 0.115], ["Si", 0.8333, 0.8333, 0.115], ["Si", 0.6667, 1.0, 0.115], ["Si", 0.8333, 0.3333, 0.115], ["Si", 0.0, 0.6667, 0.115], ["Si", 0.0, 0.1667, 0.115], ["C", 0.1667, 0.6667, 0.1294], ["C", 0.3333, 0.0, 0.1294], ["C", 0.1667, 0.1667, 0.1294], ["C", 0.3333, 0.5, 0.1294], ["C", 0.5, 0.8333, 0.1294], ["C", 0.5, 0.3333, 0.1294], ["C", 0.6667, 0.6667, 0.1294], ["C", 0.8333, 0.0, 0.1294], ["C", 0.6667, 0.1667, 0.1294], ["C", 0.8333, 0.5, 0.1294], ["C", 0.0, 0.8333, 0.1294], ["C", 0.0, 0.3333, 0.1294], ["Si", 0.1667, 0.6667, 0.1725], ["Si", 0.3333, 0.0, 0.1725], ["Si", 0.1667, 0.1667, 0.1725], ["Si", 0.3333, 0.5, 0.1725], ["Si", 0.5, 0.8333, 0.1725], ["Si", 0.5, 0.3333, 0.1725], ["Si", 0.6667, 0.6667, 0.1725], ["Si", 0.8333, 0.0, 0.1725], ["Si", 0.6667, 0.1667, 0.1725], ["Si", 0.8333, 0.5, 0.1725], ["Si", 0.0, 0.8333, 0.1725], ["Si", 0.0, 0.3333, 0.1725], ["C", 1.0, 0.5, 0.1867], ["C", 0.1667, 0.8333, 0.1867], ["C", 0.0, 0.0, 0.1867], ["C", 0.1667, 0.3333, 0.1867], ["C", 0.3333, 0.6667, 0.1867], ["C", 0.3333, 0.1667, 0.1867], ["C", 0.5, 0.5, 0.1867], ["C", 0.6667, 0.8333, 0.1867], ["C", 0.5, 1.0, 0.1867], ["C", 0.6667, 0.3333, 0.1867], ["C", 0.8333, 0.6667, 0.1867], ["C", 0.8333, 0.1667, 0.1867], ["Si", 1.0, 0.5, 0.23], ["Si", 0.1667, 0.8333, 0.23], ["Si", 0.0, 0.0, 0.23], ["Si", 0.1667, 0.3333, 0.23], ["Si", 0.3333, 0.6667, 0.23], ["Si", 0.3333, 0.1667, 0.23], ["Si", 0.5, 0.5, 0.23], ["Si", 0.6667, 0.8333, 0.23], ["Si", 0.5, 1.0, 0.23], ["Si", 0.6667, 0.3333, 0.23], ["Si", 0.8333, 0.6667, 0.23], ["Si", 0.8333, 0.1667, 0.23], ["C", 0.1667, 0.6667, 0.2444], ["C", 0.3333, 0.0, 0.2444], ["C", 0.1667, 0.1667, 0.2444], ["C", 0.3333, 0.5, 0.2444], ["C", 0.5, 0.8333, 0.2444], ["C", 0.5, 0.3333, 0.2444], ["C", 0.6667, 0.6667, 0.2444], ["C", 0.8333, 0.0, 0.2444], ["C", 0.6667, 0.1667, 0.2444], ["C", 0.8333, 0.5, 0.2444], ["C", 0.0, 0.8333, 0.2444], ["C", 0.0, 0.3333, 0.2444], ["H", 0.1667, 0.6667, 0.2688], ["H", 0.3333, 0.0, 0.2688], ["H", 0.1667, 0.1667, 0.2688], ["H", 0.3333, 0.5, 0.2688], ["H", 0.5, 0.8333, 0.2688], ["H", 0.5, 0.3333, 0.2688], ["H", 0.6667, 0.6667, 0.2688], ["H", 0.8333, 0.0, 0.2688], ["H", 0.6667, 0.1667, 0.2688], ["H", 0.8333, 0.5, 0.2688], ["H", 0.0, 0.8333, 0.2688], ["H", 0.0, 0.3333, 0.2688], ["Tm", 0.2862, 0.2983, 0.9302], ["Tm", 0.495, 0.2445, 0.8795], ["O", 0.6754, 0.3488, 0.6643], ["O", 0.6916, 0.8904, 0.7872], ["Sc", 0.8293, 0.0043, 0.9319], ["O", 0.4873, 0.4832, 0.6635], ["O", 0.85, 0.1923, 0.7826], ["O", 0.4759, 0.5276, 0.7895], ["Sc", 0.3538, 0.0127, 0.9367], ["Sc", 0.1629, 0.5105, 0.6921], ["Sc", 0.4012, 0.5026, 0.8707], ["O", 0.2383, 0.001, 0.8462], ["Tm", 0.6507, 0.0286, 0.7546], ["Sc", 0.1355, 0.5543, 0.8115], ["Sc", 0.2531, 0.7839, 0.7534], ["O", 0.1605, 0.2804, 0.8897], ["O", 0.8205, 0.1665, 0.7213], ["O", 0.8155, 0.1492, 0.9027], ["Tm", 0.9934, 0.8288, 0.6923], ["O", 0.4582, 0.8626, 0.8481], ["O", 0.3331, 0.1581, 0.6631], ["O", 0.6774, 0.8469, 0.963], ["O", 0.5673, 0.1804, 0.8409], ["O", 0.9545, 0.9539, 0.9016], ["Sc", 0.8567, 0.5485, 0.7562], ["O", 0.1418, 0.7524, 0.9042], ["O", 0.3515, 0.5967, 0.9059], ["O", 0.462, 0.0209, 0.897], ["O", 0.9901, 0.4912, 0.9617], ["O", 0.4998, 0.0072, 0.9629], ["O", 0.6827, 0.3463, 0.9614], ["O", 0.1228, 0.7008, 0.8411], ["Sc", 0.2841, 0.8587, 0.8675], ["O", 0.9863, 0.4596, 0.7243], ["O", 0.1631, 0.4054, 0.7812], ["O", 0.4487, 0.9418, 0.7252], ["O", 0.8329, 0.1719, 0.6632], ["O", 0.5113, 0.52, 0.9609], ["O", 0.1721, 0.3549, 0.9618], ["Sc", 0.7409, 0.2519, 0.8138], ["O", 0.7026, 0.3821, 0.7248], ["Tm", 0.5153, 0.3036, 0.7551], ["Sc", 0.1669, 0.033, 0.7537], ["Sc", 0.0004, 0.3072, 0.7488], ["O", 0.4784, 0.4611, 0.7267], ["O", 0.9928, 0.972, 0.7816], ["O", 0.932, 0.9181, 0.8422], ["Tm", 0.3146, 0.3127, 0.6932], ["O", 0.4851, 0.981, 0.6648], ["O", 0.9922, 0.486, 0.6641], ["Tm", 0.9987, 0.8203, 0.9326], ["Tm", 0.1717, 0.5893, 0.93], ["O", 0.0025, 0.4338, 0.9011], ["O", 0.6693, 0.8694, 0.7233], ["Sc", 0.8314, 0.3125, 0.9315], ["O", 0.6591, 0.8496, 0.902], ["O", 0.8294, 0.6329, 0.8427], ["O", 0.5494, 0.1276, 0.7803], ["Sc", 0.119, 0.0819, 0.8702], ["Tm", 0.4978, 0.7379, 0.8151], ["Sc", 0.4884, 0.8146, 0.6945], ["Sc", 0.387, 0.0907, 0.8104], ["O", 0.5925, 0.6576, 0.8488], ["O", 0.2876, 0.5258, 0.8363], ["O", 0.4917, 0.4288, 0.9051], ["O", 0.2315, 0.9237, 0.7836], ["O", 0.1831, 0.3651, 0.7227], ["O", 0.8305, 0.6658, 0.6625], ["Sc", 0.5148, 0.6987, 0.9353], ["O", 0.785, 0.1056, 0.843], ["O", 0.4195, 0.3452, 0.8443], ["O", 0.1795, 0.8475, 0.9622], ["O", 0.3186, 0.2073, 0.7847], ["O", 0.6651, 0.8487, 0.6642], ["O", 0.171, 0.3513, 0.6632], ["Sc", 0.8937, 0.0486, 0.812], ["O", 0.8357, 0.1645, 0.9625], ["O", 0.2781, 0.1146, 0.9048], ["O", 0.9821, 0.9929, 0.6632], ["Sc", 0.2754, 0.3437, 0.8122], ["O", 0.3155, 0.6571, 0.7221], ["Sc", 0.3414, 0.0067, 0.6941], ["O", 0.3343, 0.6973, 0.7828], ["Sc", 0.657, 0.5467, 0.8143], ["O", 0.8298, 0.6808, 0.7249], ["O", 0.3395, 0.1605, 0.7234], ["O", 0.7152, 0.3684, 0.9012], ["Sc", 0.9786, 0.2751, 0.8686], ["O", 0.3315, 0.664, 0.6635], ["Sc", 0.834, 0.0156, 0.6926], ["Tm", 0.6635, 0.5222, 0.6944], ["O", 0.1648, 0.8743, 0.7241], ["O", 0.3395, 0.17, 0.9626], ["Sc", 0.8102, 0.8343, 0.7541], ["O", 0.7034, 0.4095, 0.7896], ["O", 0.9691, 0.9818, 0.7228], ["O", 0.8111, 0.6865, 0.784], ["O", 0.0815, 0.2027, 0.834], ["Sc", 0.6261, 0.0049, 0.8756], ["Sc", 0.7884, 0.7777, 0.8723], ["Sc", 0.6769, 0.4967, 0.9316], ["O", 0.3515, 0.6836, 0.963], ["Sc", 0.8194, 0.3255, 0.6933], ["O", 0.8294, 0.6592, 0.9036], ["Sc", 0.3463, 0.5277, 0.753], ["Tm", 0.9369, 0.5621, 0.8729], ["O", 0.9398, 0.4052, 0.8374], ["Tm", 0.0163, 0.8033, 0.8123], ["O", 0.9883, 0.9917, 0.9615], ["O", 0.1738, 0.8504, 0.6639], ["O", 0.0473, 0.6326, 0.7784], ["O", 0.8303, 0.6634, 0.9626]]}, "structure_after_r2scan": {"lattice_angstrom": [[9.228, 5.328, 0.0], [-9.228, 5.328, 0.0], [0.0, 0.0, 43.79]], "sites_fractional": [["Si", 0.9965, 0.4964, 0.6263], ["Si", 0.167, 0.8338, 0.6261], ["Si", 0.9961, 0.9983, 0.6257], ["Si", 0.1649, 0.3339, 0.6256], ["Si", 0.3313, 0.6642, 0.6257], ["Si", 0.3323, 0.162, 0.6256], ["Si", 0.4953, 0.4954, 0.626], ["Si", 0.6644, 0.8333, 0.6263], ["Si", 0.4968, 0.9949, 0.627], ["Si", 0.6656, 0.3331, 0.6265], ["Si", 0.8309, 0.6646, 0.6251], ["Si", 0.8318, 0.1657, 0.6256], ["C", 0.164, 0.6647, 0.6124], ["C", 0.3331, 0.9976, 0.6113], ["C", 0.1653, 0.1655, 0.6123], ["C", 0.3318, 0.4988, 0.6112], ["C", 0.4979, 0.831, 0.6117], ["C", 0.4985, 0.3308, 0.6118], ["C", 0.6633, 0.6649, 0.6123], ["C", 0.8309, 0.9989, 0.6114], ["C", 0.6635, 0.1646, 0.6127], ["C", 0.8319, 0.4984, 0.6115], ["C", 0.999, 0.8324, 0.6118], ["C", 0.9981, 0.3319, 0.6113], ["Si", 0.1659, 0.6662, 0.5687], ["Si", 0.3336, 0.9995, 0.5684], ["Si", 0.1664, 0.1665, 0.5687], ["Si", 0.3333, 0.4999, 0.5683], ["Si", 0.4996, 0.833, 0.5685], ["Si", 0.4999, 0.3328, 0.5686], ["Si", 0.6657, 0.6664, 0.5687], ["Si", 0.8328, 0.9998, 0.5684], ["Si", 0.6656, 0.1661, 0.5689], ["Si", 0.8332, 0.4995, 0.5684], ["Si", 1.0, 0.8332, 0.5685], ["Si", 0.9997, 0.3331, 0.5684], ["C", 0.1667, 0.5, 0.5541], ["C", 0.3333, 0.8333, 0.5541], ["C", 0.1667, 1.0, 0.5541], ["C", 0.3333, 0.3333, 0.5541], ["C", 0.5, 0.6667, 0.5541], ["C", 0.5, 0.1667, 0.5541], ["C", 0.6667, 0.5, 0.5541], ["C", 0.8333, 0.8333, 0.5541], ["C", 0.6667, 1.0, 0.5541], ["C", 0.8333, 0.3333, 0.5541], ["C", 0.0, 0.6667, 0.5541], ["C", 0.0, 0.1667, 0.5541], ["Si", 0.1667, 0.5, 0.5108], ["Si", 0.3333, 0.8333, 0.5108], ["Si", 0.1667, 1.0, 0.5108], ["Si", 0.3333, 0.3333, 0.5108], ["Si", 0.5, 0.6667, 0.5108], ["Si", 0.5, 0.1667, 0.5108], ["Si", 0.6667, 0.5, 0.5108], ["Si", 0.8333, 0.8333, 0.5108], ["Si", 0.6667, 1.0, 0.5108], ["Si", 0.8333, 0.3333, 0.5108], ["Si", 0.0, 0.6667, 0.5108], ["Si", 0.0, 0.1667, 0.5108], ["C", 0.1667, 0.6667, 0.4964], ["C", 0.3333, 0.0, 0.4964], ["C", 0.1667, 0.1667, 0.4964], ["C", 0.3333, 0.5, 0.4964], ["C", 0.5, 0.8333, 0.4964], ["C", 0.5, 0.3333, 0.4964], ["C", 0.6667, 0.6667, 0.4964], ["C", 0.8333, 0.0, 0.4964], ["C", 0.6667, 0.1667, 0.4964], ["C", 0.8333, 0.5, 0.4964], ["C", 0.0, 0.8333, 0.4964], ["C", 0.0, 0.3333, 0.4964], ["Si", 0.1667, 0.6667, 0.4533], ["Si", 0.3333, 0.0, 0.4533], ["Si", 0.1667, 0.1667, 0.4533], ["Si", 0.3333, 0.5, 0.4533], ["Si", 0.5, 0.8333, 0.4533], ["Si", 0.5, 0.3333, 0.4533], ["Si", 0.6667, 0.6667, 0.4533], ["Si", 0.8333, 0.0, 0.4533], ["Si", 0.6667, 0.1667, 0.4533], ["Si", 0.8333, 0.5, 0.4533], ["Si", 0.0, 0.8333, 0.4533], ["Si", 0.0, 0.3333, 0.4533], ["C", 1.0, 0.5, 0.4391], ["C", 0.1667, 0.8333, 0.4391], ["C", 0.0, 0.0, 0.4391], ["C", 0.1667, 0.3333, 0.4391], ["C", 0.3333, 0.6667, 0.4391], ["C", 0.3333, 0.1667, 0.4391], ["C", 0.5, 0.5, 0.4391], ["C", 0.6667, 0.8333, 0.4391], ["C", 0.5, 1.0, 0.4391], ["C", 0.6667, 0.3333, 0.4391], ["C", 0.8333, 0.6667, 0.4391], ["C", 0.8333, 0.1667, 0.4391], ["Si", 1.0, 0.5, 0.3958], ["Si", 0.1667, 0.8333, 0.3958], ["Si", 0.0, 0.0, 0.3958], ["Si", 0.1667, 0.3333, 0.3958], ["Si", 0.3333, 0.6667, 0.3958], ["Si", 0.3333, 0.1667, 0.3958], ["Si", 0.5, 0.5, 0.3958], ["Si", 0.6667, 0.8333, 0.3958], ["Si", 0.5, 1.0, 0.3958], ["Si", 0.6667, 0.3333, 0.3958], ["Si", 0.8333, 0.6667, 0.3958], ["Si", 0.8333, 0.1667, 0.3958], ["C", 0.1667, 0.6667, 0.3814], ["C", 0.3333, 0.0, 0.3814], ["C", 0.1667, 0.1667, 0.3814], ["C", 0.3333, 0.5, 0.3814], ["C", 0.5, 0.8333, 0.3814], ["C", 0.5, 0.3333, 0.3814], ["C", 0.6667, 0.6667, 0.3814], ["C", 0.8333, 0.0, 0.3814], ["C", 0.6667, 0.1667, 0.3814], ["C", 0.8333, 0.5, 0.3814], ["C", 0.0, 0.8333, 0.3814], ["C", 0.0, 0.3333, 0.3814], ["H", 0.1667, 0.6667, 0.357], ["H", 0.3333, 0.0, 0.357], ["H", 0.1667, 0.1667, 0.357], ["H", 0.3333, 0.5, 0.357], ["H", 0.5, 0.8333, 0.357], ["H", 0.5, 0.3333, 0.357], ["H", 0.6667, 0.6667, 0.357], ["H", 0.8333, 0.0, 0.357], ["H", 0.6667, 0.1667, 0.357], ["H", 0.8333, 0.5, 0.357], ["H", 0.0, 0.8333, 0.357], ["H", 0.0, 0.3333, 0.357], ["Si", 0.996, 0.4971, 0.9995], ["Si", 0.1702, 0.8362, 0.0002], ["Si", 0.9996, 0.9993, 0.9988], ["Si", 0.1671, 0.3392, 0.9988], ["Si", 0.338, 0.6713, 0.0004], ["Si", 0.3355, 0.1686, 0.0001], ["Si", 0.5028, 0.5039, 0.9994], ["Si", 0.67, 0.8365, 0.0008], ["Si", 0.5035, 0.003, 1.0], ["Si", 0.6695, 0.334, 0.9997], ["Si", 0.8325, 0.665, 0.0003], ["Si", 0.8352, 0.1655, 0.0002], ["C", 0.1668, 0.6664, 0.0131], ["C", 0.3354, 0.0021, 0.0146], ["C", 0.1669, 0.1691, 0.0127], ["C", 0.3358, 0.5028, 0.0138], ["C", 0.503, 0.8363, 0.0146], ["C", 0.5025, 0.3361, 0.0134], ["C", 0.668, 0.6684, 0.0144], ["C", 0.836, 0.0008, 0.0146], ["C", 0.6695, 0.1684, 0.0142], ["C", 0.8335, 0.5003, 0.0146], ["C", 0.0012, 0.8335, 0.0136], ["C", 0.0002, 0.3339, 0.0142], ["Si", 0.1664, 0.6663, 0.057], ["Si", 0.3336, 0.0004, 0.0575], ["Si", 0.1662, 0.167, 0.0567], ["Si", 0.3338, 0.5003, 0.0572], ["Si", 0.5006, 0.8339, 0.0575], ["Si", 0.5006, 0.334, 0.0571], ["Si", 0.6666, 0.6667, 0.0575], ["Si", 0.8339, 0.0002, 0.0575], ["Si", 0.6672, 0.1671, 0.0573], ["Si", 0.8333, 0.4998, 0.0575], ["Si", 0.0001, 0.8334, 0.0572], ["Si", 1.0, 0.3333, 0.0573], ["C", 0.1667, 0.5, 0.0717], ["C", 0.3333, 0.8333, 0.0717], ["C", 0.1667, 1.0, 0.0717], ["C", 0.3333, 0.3333, 0.0717], ["C", 0.5, 0.6667, 0.0717], ["C", 0.5, 0.1667, 0.0717], ["C", 0.6667, 0.5, 0.0717], ["C", 0.8333, 0.8333, 0.0717], ["C", 0.6667, 1.0, 0.0717], ["C", 0.8333, 0.3333, 0.0717], ["C", 0.0, 0.6667, 0.0717], ["C", 0.0, 0.1667, 0.0717], ["Si", 0.1667, 0.5, 0.115], ["Si", 0.3333, 0.8333, 0.115], ["Si", 0.1667, 1.0, 0.115], ["Si", 0.3333, 0.3333, 0.115], ["Si", 0.5, 0.6667, 0.115], ["Si", 0.5, 0.1667, 0.115], ["Si", 0.6667, 0.5, 0.115], ["Si", 0.8333, 0.8333, 0.115], ["Si", 0.6667, 1.0, 0.115], ["Si", 0.8333, 0.3333, 0.115], ["Si", 0.0, 0.6667, 0.115], ["Si", 0.0, 0.1667, 0.115], ["C", 0.1667, 0.6667, 0.1294], ["C", 0.3333, 0.0, 0.1294], ["C", 0.1667, 0.1667, 0.1294], ["C", 0.3333, 0.5, 0.1294], ["C", 0.5, 0.8333, 0.1294], ["C", 0.5, 0.3333, 0.1294], ["C", 0.6667, 0.6667, 0.1294], ["C", 0.8333, 0.0, 0.1294], ["C", 0.6667, 0.1667, 0.1294], ["C", 0.8333, 0.5, 0.1294], ["C", 0.0, 0.8333, 0.1294], ["C", 0.0, 0.3333, 0.1294], ["Si", 0.1667, 0.6667, 0.1725], ["Si", 0.3333, 0.0, 0.1725], ["Si", 0.1667, 0.1667, 0.1725], ["Si", 0.3333, 0.5, 0.1725], ["Si", 0.5, 0.8333, 0.1725], ["Si", 0.5, 0.3333, 0.1725], ["Si", 0.6667, 0.6667, 0.1725], ["Si", 0.8333, 0.0, 0.1725], ["Si", 0.6667, 0.1667, 0.1725], ["Si", 0.8333, 0.5, 0.1725], ["Si", 0.0, 0.8333, 0.1725], ["Si", 0.0, 0.3333, 0.1725], ["C", 1.0, 0.5, 0.1867], ["C", 0.1667, 0.8333, 0.1867], ["C", 0.0, 0.0, 0.1867], ["C", 0.1667, 0.3333, 0.1867], ["C", 0.3333, 0.6667, 0.1867], ["C", 0.3333, 0.1667, 0.1867], ["C", 0.5, 0.5, 0.1867], ["C", 0.6667, 0.8333, 0.1867], ["C", 0.5, 1.0, 0.1867], ["C", 0.6667, 0.3333, 0.1867], ["C", 0.8333, 0.6667, 0.1867], ["C", 0.8333, 0.1667, 0.1867], ["Si", 1.0, 0.5, 0.23], ["Si", 0.1667, 0.8333, 0.23], ["Si", 0.0, 0.0, 0.23], ["Si", 0.1667, 0.3333, 0.23], ["Si", 0.3333, 0.6667, 0.23], ["Si", 0.3333, 0.1667, 0.23], ["Si", 0.5, 0.5, 0.23], ["Si", 0.6667, 0.8333, 0.23], ["Si", 0.5, 1.0, 0.23], ["Si", 0.6667, 0.3333, 0.23], ["Si", 0.8333, 0.6667, 0.23], ["Si", 0.8333, 0.1667, 0.23], ["C", 0.1667, 0.6667, 0.2444], ["C", 0.3333, 0.0, 0.2444], ["C", 0.1667, 0.1667, 0.2444], ["C", 0.3333, 0.5, 0.2444], ["C", 0.5, 0.8333, 0.2444], ["C", 0.5, 0.3333, 0.2444], ["C", 0.6667, 0.6667, 0.2444], ["C", 0.8333, 0.0, 0.2444], ["C", 0.6667, 0.1667, 0.2444], ["C", 0.8333, 0.5, 0.2444], ["C", 0.0, 0.8333, 0.2444], ["C", 0.0, 0.3333, 0.2444], ["H", 0.1667, 0.6667, 0.2688], ["H", 0.3333, 0.0, 0.2688], ["H", 0.1667, 0.1667, 0.2688], ["H", 0.3333, 0.5, 0.2688], ["H", 0.5, 0.8333, 0.2688], ["H", 0.5, 0.3333, 0.2688], ["H", 0.6667, 0.6667, 0.2688], ["H", 0.8333, 0.0, 0.2688], ["H", 0.6667, 0.1667, 0.2688], ["H", 0.8333, 0.5, 0.2688], ["H", 0.0, 0.8333, 0.2688], ["H", 0.0, 0.3333, 0.2688], ["Tm", 0.278, 0.2887, 0.9299], ["Tm", 0.4864, 0.2252, 0.8802], ["O", 0.6756, 0.3451, 0.6643], ["O", 0.6885, 0.875, 0.7872], ["Sc", 0.8253, 0.992, 0.9324], ["O", 0.4863, 0.48, 0.6636], ["O", 0.8465, 0.1774, 0.7827], ["O", 0.4742, 0.5065, 0.7894], ["Sc", 0.3516, 0.0059, 0.9379], ["Sc", 0.1613, 0.5023, 0.6916], ["Sc", 0.4052, 0.4909, 0.8704], ["O", 0.2284, 0.9772, 0.8459], ["Tm", 0.6485, 0.0166, 0.7546], ["Sc", 0.1293, 0.5363, 0.8118], ["Sc", 0.2497, 0.7686, 0.7529], ["O", 0.1306, 0.2464, 0.8924], ["O", 0.8162, 0.1566, 0.7213], ["O", 0.7997, 0.1295, 0.9034], ["Tm", 0.9929, 0.8243, 0.6918], ["O", 0.4509, 0.8448, 0.8479], ["O", 0.3326, 0.1526, 0.6632], ["O", 0.6731, 0.8392, 0.963], ["O", 0.562, 0.1673, 0.8409], ["O", 0.9451, 0.9344, 0.9015], ["Sc", 0.8579, 0.5373, 0.7556], ["O", 0.1303, 0.726, 0.9041], ["O", 0.3438, 0.5618, 0.9078], ["O", 0.4521, 0.001, 0.8972], ["O", 0.9832, 0.4838, 0.9619], ["O", 0.5023, 0.0069, 0.963], ["O", 0.6792, 0.3381, 0.9619], ["O", 0.1189, 0.682, 0.8412], ["Sc", 0.2757, 0.8382, 0.8682], ["O", 0.9844, 0.4487, 0.7245], ["O", 0.1586, 0.3896, 0.7814], ["O", 0.4462, 0.9303, 0.7251], ["O", 0.8322, 0.1675, 0.6632], ["O", 0.5099, 0.5142, 0.961], ["O", 0.1713, 0.3576, 0.9615], ["Sc", 0.7366, 0.2372, 0.8139], ["O", 0.7001, 0.3729, 0.7251], ["Tm", 0.5124, 0.2982, 0.7561], ["Sc", 0.1675, 0.021, 0.7539], ["Sc", 0.9973, 0.2937, 0.7485], ["O", 0.4764, 0.4512, 0.7266], ["O", 0.9932, 0.9623, 0.7818], ["O", 0.9277, 0.9042, 0.8421], ["Tm", 0.3132, 0.3051, 0.693], ["O", 0.4851, 0.9775, 0.6648], ["O", 0.9916, 0.4829, 0.6642], ["Tm", 0.9942, 0.806, 0.9327], ["Tm", 0.1639, 0.5616, 0.931], ["O", 0.9917, 0.4117, 0.9017], ["O", 0.6688, 0.8592, 0.7231], ["Sc", 0.8208, 0.2964, 0.9322], ["O", 0.6502, 0.8304, 0.9018], ["O", 0.8318, 0.6232, 0.8427], ["O", 0.5476, 0.1167, 0.7805], ["Sc", 0.1132, 0.0675, 0.8706], ["Tm", 0.4931, 0.7211, 0.8149], ["Sc", 0.4868, 0.8063, 0.6941], ["Sc", 0.3826, 0.0716, 0.8106], ["O", 0.591, 0.6404, 0.8483], ["O", 0.2882, 0.5128, 0.8362], ["O", 0.4868, 0.4097, 0.9052], ["O", 0.2306, 0.9082, 0.7833], ["O", 0.1796, 0.3537, 0.7228], ["O", 0.828, 0.6627, 0.6625], ["Sc", 0.5097, 0.6869, 0.9362], ["O", 0.7763, 0.0866, 0.8433], ["O", 0.3913, 0.3139, 0.8474], ["O", 0.1779, 0.845, 0.9622], ["O", 0.3158, 0.191, 0.7857], ["O", 0.6637, 0.845, 0.664], ["O", 0.1708, 0.3465, 0.6631], ["Sc", 0.8897, 0.0343, 0.8121], ["O", 0.8356, 0.156, 0.9627], ["O", 0.2698, 0.0982, 0.9052], ["O", 0.9826, 0.9906, 0.6632], ["Sc", 0.2675, 0.3258, 0.8128], ["O", 0.3145, 0.6453, 0.7221], ["Sc", 0.3405, 0.9988, 0.6938], ["O", 0.332, 0.6805, 0.7823], ["Sc", 0.667, 0.5431, 0.813], ["O", 0.8313, 0.6726, 0.7247], ["O", 0.3388, 0.1512, 0.7238], ["O", 0.7077, 0.3518, 0.9016], ["Sc", 0.9634, 0.2523, 0.8696], ["O", 0.3286, 0.6601, 0.6634], ["Sc", 0.8318, 0.0086, 0.692], ["Tm", 0.663, 0.514, 0.694], ["O", 0.1629, 0.8628, 0.724], ["O", 0.3391, 0.1678, 0.9625], ["Sc", 0.8116, 0.8258, 0.7536], ["O", 0.7061, 0.4, 0.7896], ["O", 0.9686, 0.9757, 0.7229], ["O", 0.8156, 0.6784, 0.7835], ["O", 0.0741, 0.1886, 0.8346], ["Sc", 0.6174, 0.9857, 0.8762], ["Sc", 0.7856, 0.7638, 0.8727], ["Sc", 0.671, 0.4834, 0.932], ["O", 0.349, 0.6803, 0.9626], ["Sc", 0.818, 0.3178, 0.6931], ["O", 0.8229, 0.6422, 0.9036], ["Sc", 0.3419, 0.5136, 0.7531], ["Tm", 0.9328, 0.5462, 0.8738], ["O", 0.9335, 0.388, 0.8377], ["Tm", 0.0196, 0.7932, 0.813], ["O", 0.9869, 0.9852, 0.9612], ["O", 0.1728, 0.8464, 0.6637], ["O", 0.047, 0.6179, 0.7783], ["O", 0.8259, 0.6561, 0.9628]]}, "definitions": "The barrier for holes is the channel's valence edge less the insulator's, and that for electrons is the insulator's conduction edge less the channel's. By our own rule, the glass's valence edge passes over one filled level for every 20 anions, which in oxides usually puts it 0.2 to 0.7 eV under the highest, and with nitrogen can put it further. Its conduction edge passes over up to as many empty levels that are spread over fewer than ten atoms.", "run_times": ["r²SCAN and HSE06 on the channel's crystal in our DFT code (8 atoms): 8 s on 16 vCPUs (Intel Xeon).", "melt, quench and vibrations of the glass with PET-MAD, 6 runs (100 atoms): 911 to 2,059 s each on 4 vCPUs (AMD EPYC, Intel Xeon).", "r²SCAN relaxation of the glass in our DFT code, 6 runs (100 atoms): 179 to 598 s each on 16 vCPUs (Intel Xeon).", "levels of the glass in our DFT code, once with HSE06 and twice with dielectric-dependent PBE0, 6 runs (100 atoms): 353 to 1,110 s each on 16 vCPUs (Intel Xeon).", "melt and quench of the insulator on the channel with PET-MAD, 10 runs (280 atoms): 1,234 to 3,355 s each on 16 vCPUs (AMD EPYC).", "r²SCAN relaxation of the stack in our DFT code, 10 runs (376 atoms): 330 to 681 s each on 16 vCPUs (Intel Xeon)."]}